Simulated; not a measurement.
{"formula": "La4Rh8P9", "space_group": "Cmcm", "property": "Bader charges", "method": {"name": "r²SCAN, with Bader's analysis of the density", "program": "our DFT code", "known_error": "In our tests on over 100 crystals, our DFT code's and VASP's mean charges of an element differed by 0.01 e in the median, and by about 0.3 e at most, in perchlorates, where our DFT code's match a calculation with all the electrons."}, "notes": ["Sites are numbered by element in the order of the structure's list, and are given only where an element's atoms differ by 0.05 e or more.", "A Bader charge is not an oxidation state: in a salt it's usually smaller, and in an alloy it also counts how the atoms share the space.", "Our own script averages the atoms' charges, and gives any maximum of the density on a bond between two like atoms of a non-metal or metalloid to those atoms.", "Electrons between the atoms, as in an electride, count as an atom's unless the density has a maximum there."], "values": {"mean_charges_e": {"La": 1.62, "Rh": -0.31, "P": -0.44}, "charges_of_unlike_sites_e": {"La1": 1.72, "La2": 1.6, "La3": 1.58, "Rh1": -0.39, "Rh2": -0.25, "Rh3": -0.32, "Rh4": -0.25, "Rh5": -0.35, "P1": -0.55, "P2": -0.43, "P3": -0.43, "P4": -0.43}, "mean_basin_volumes_Å3": {"La": 19.7, "Rh": 16.7, "P": 16.4}}, "structure": {"cell": {"a": 13.069, "b": 19.027, "c": 5.789}, "sites": [["La", "4c", 0, 0.1115, 0.25], ["La", "4c", 0, 0.6398, 0.25], ["La", "8g", 0.2252, 0.3644, 0.25], ["Rh", "4c", 0, 0.2914, 0.25], ["Rh", "4c", 0, 0.8159, 0.25], ["Rh", "8e", 0.1807, 0, 0], ["Rh", "8e", 0.3944, 0, 0], ["Rh", "8g", 0.2433, 0.6968, 0.25], ["P", "4c", 0, 0.4272, 0.25], ["P", "8g", 0.0798, 0.9362, 0.25], ["P", "8g", 0.2176, 0.5705, 0.25], ["P", "16h", 0.1242, 0.2408, 0.5021]], "relaxed_in": "r²SCAN", "starting_structure": "a measured one from the Crystallography Open Database"}, "ground_state": {"method": "r²SCAN", "program": "our DFT code", "energy_above_hull_meV_per_atom": 0, "magnetic_order": "none"}, "run_times": {"this_property": ["Our DFT code, r²SCAN single point with Bader charges (42 atoms, 144 k-points): 99 s on 16 vCPUs (AMD EPYC)."]}}